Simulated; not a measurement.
{"formula": "RbTiF5", "space_group": "Imma", "property": "band gap", "method": {"name": "HSE06, without phonons or spin–orbit coupling, but for the values that name the coupling", "program": "dft", "known_error": "We have no test on such crystals, and in our tests on other compounds of early transition metals HSE06 was usually wider than the measured gap, mostly an edge of absorption, by 0.4 to 1.0 eV."}, "notes": ["Coordinates of k are in the reciprocal axes of the conventional cell."], "caution": "The crystal's structure or ground state is in some doubt; see the notes after the results.", "structure": {"cell": {"a": 7.729, "b": 7.989, "c": 7.901}, "sites": [["Rb", "4e", 0, 0.25, 0.7275], ["Ti", "4c", 0.25, 0.25, 0.25], ["F", "4e", 0, 0.25, 0.2932], ["F", "8g", 0.25, 0.0199, 0.25], ["F", "8i", 0.2144, 0.25, 0.0204]], "relaxed_in": "r²SCAN", "starting_structure": "a calculated one from the Alexandria database"}, "values": {"band_gap_eV": 6.25, "gap_type": "direct", "valence_top_at": "zone-boundary point k = (0, 1, 0)", "conduction_bottom_at": "zone-boundary point k = (0, 1, 0)", "least_direct_gap_eV": 6.25, "band_gap_with_spin_orbit_eV": 6.25}, "ground_state": {"method": "r²SCAN", "program": "dft", "energy_above_hull_meV_per_atom": 29, "band_gap_eV": 4.62, "magnetic_order": "none"}, "notes_on_the_results": {"notes": ["The conduction bands are as low at Γ, to within 0.01 eV.", "Spin–orbit coupling doesn't change the gap in r²SCAN on this structure, and so is taken not to change HSE06's.", "The remaining notes are on the crystal's structure and ground state.", "The crystal lies 29 meV per atom above another structure of this formula, one built by analogy with a form of RbCrF₅, in space group Pmc2_1."]}, "run_times": {"this_property": ["HSE06 single point with band energies (14 atoms, 3×3×3 k-mesh, bands at 8 k-points): 16 s on 16 vCPUs (Intel Xeon).", "r²SCAN+SOC single point with band energies (14 atoms, 32 k-points, with a search for the band edges over many further k-points): 26 s on 16 vCPUs (Intel Xeon).", "Together these used 11 vCPU-minutes.", "Of these, the runs added for a study of the band edges with spin–orbit coupling (methods run: r²SCAN+SOC) used 6.9 vCPU-minutes.", "A calculation may also rest on runs that weren't added for it."]}}